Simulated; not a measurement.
{"formula": "Hg4CdF12", "space_group": "I4/mmm", "property": "Bader charges", "method": {"name": "r²SCAN, with Bader's analysis of the density", "program": "our DFT code", "known_error": "In our tests on over 100 crystals, our DFT code's and VASP's mean charges of an element differed by 0.01 e in the median, and by about 0.3 e at most, in perchlorates, where our DFT code's match a calculation with all the electrons."}, "notes": ["Sites are numbered by element in the order of the structure's list, and are given only where an element's atoms differ by 0.05 e or more.", "A Bader charge is not an oxidation state: in a salt it's usually smaller, and in an alloy it also counts how the atoms share the space.", "Our own script averages the atoms' charges, and gives any maximum of the density on a bond between two like atoms of a non-metal or metalloid to those atoms.", "Electrons between the atoms, as in an electride, count as an atom's unless the density has a maximum there.", "The values leave out spin–orbit coupling."], "caution": "The crystal's structure or ground state is in some doubt; see the notes after the results.", "structure": {"cell": {"a": 8.596, "c": 8.166}, "sites": [["Hg", "8f", 0.25, 0.25, 0.25], ["Cd", "2a", 0, 0, 0], ["F", "8h", 0.3005, 0.3005, 0], ["F", "16n", 0, 0.2224, 0.1706]], "relaxed_in": "r²SCAN", "starting_structure": "a calculated one from the Alexandria database"}, "values": {"mean_charges_e": {"Hg": 1.52, "Cd": 1.54, "F": -0.64}, "charges_of_unlike_sites_e": {"F1": -0.59, "F2": -0.66}, "mean_basin_volumes_Å3": {"Hg": 17.5, "Cd": 13.8, "F": 15.1}}, "ground_state": {"method": "r²SCAN", "program": "our DFT code", "energy_above_hull_meV_per_atom": 64, "magnetic_order": "none"}, "notes_on_the_results": {"notes": ["The basins leave out 12% of the cell, where the density is under 0.001 electrons per bohr³.", "The remaining notes are on the crystal's structure and ground state.", "The ground state's Fermi level lies about 0.6 eV below a gap of about 1.6 eV, with 2 holes between them for every 17 atoms.", "By the formula's charges, there are holes on its Hg or its anions, which r²SCAN may spread too far. So the real crystal may have moments or a gap, as most other salts with such holes do in our calculations."]}, "run_times": {"this_property": ["Our DFT code, r²SCAN single point with Bader charges (17 atoms, 7×7×7 k-mesh): 12 s on 16 vCPUs (Intel Xeon)."]}}